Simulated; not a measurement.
{"formula": "Ba3LaS4", "space_group": "Cmmm", "property": "optical response and colour of a metal", "method": {"name": "r²SCAN+rVV10", "program": "dft", "known_error": "In our tests on 21 metals, its reflectance near 633 nm missed the measured one by 4 percentage points in the median, but by 19 to 28 in copper, TiN and AuAl₂, and in an earlier test by 38 in VN."}, "notes": ["The spectrum is that of independent particles, without local fields or spin–orbit coupling. The free electrons' damping isn't calculated, but taken as 0.1 eV. The transitions between bands are smeared by 0.1 eV, and their lifetimes, which would smooth peaks and dips, are left out.", "A reflectance is a flat surface's at normal incidence, and the colour is that of its mirror reflection in daylight. They and ε are means over polarisations. The film is free-standing and has that mean ε, and the sunlight is AM1.5G. The sphere is far smaller than the wavelength, and a value for a range is a mean over photon energy. The dip is the lowest clear local minimum from 390 to 750 nm, and its place is only rough.", "r²SCAN+rVV10 misplaces the f levels of La, so the transitions from or to them are unreliable.", "The lowest plasmon is taken as the first energy at which ε₁ rises through zero with an ε₂ under 2, or under 5 if that zero is sharp. The strongest peak of energy loss can lie far higher."], "values": {"unscreened_plasma_energy_of_free_electrons_eV": 3.07, "least_unscreened_plasma_energy_over_polarisations_eV": 2.91, "polarisation_of_plasmon_and_onset": "none, as they are those of the mean ε", "lowest_plasmon_eV": 1.34, "interband_onset_eV": 0.58, "width_of_clear_window_above_plasmon_eV": 2.03, "reflectance_percent": {"450 nm": 13, "550 nm": 8, "633 nm": 5, "650 nm": 5}, "permittivity_at_633_nm": {"ε1": 2.3, "ε2": 0.55}, "dip_in_reflectance": {"wavelength_nm": 690, "reflectance_percent": 4}, "interband_ε2": {"0.5 eV": 0.26, "0.75 eV": 1.3, "1 eV": 0.4, "1.25 eV": 0.3, "1.5 eV": 0.73, "2 eV": 0.38, "3 eV": 0.08, "5 eV": 4.3}, "colour_CIELAB": {"L*": 34, "a*": -2, "b*": -14, "C*": 15}, "sunlight_absorbed_by_an_opaque_piece_percent": 72, "daylight_through_a_10_nm_film_percent": 95, "width_of_hyperbolic_range_eV": 0.0, "absorption_of_a_small_sphere_in_water_um2_per_um3": {"400 to 700 nm": 1.6, "700 to 1350 nm": 23}, "mean_interband_ε2_from_800_to_2500_nm": 0.69}, "structure": {"cell": {"a": 8.86, "b": 12.466, "c": 4.385}, "sites": [["Ba", "2a", 0, 0, 0], ["Ba", "4f", 0.25, 0.25, 0.5], ["La", "2b", 0.5, 0, 0], ["S", "4h", 0.2686, 0, 0.5], ["S", "4i", 0, 0.2619, 0]], "relaxed_in": "r²SCAN+rVV10", "starting_structure": "a calculated one from the Alexandria database"}, "ground_state": {"method": "r²SCAN+rVV10", "program": "dft", "energy_above_hull_meV_per_atom": 33, "magnetic_order": "none"}, "notes_on_the_results": {"notes": ["The free electrons' plasma energy is 3.07 eV (3.2 along a, 2.9 along b and 3.1 along c). With the transitions between bands, the lowest plasmon lies at 1.34 eV, where the mean ε₁ rises through zero and ε₂, with the free electrons' part, is 0.77. By axis, the lowest plasmons are: 1.37 eV along a, 1.32 eV along b and 1.33 eV along c.", "Up to 8 eV, the mean ε₂ of the transitions between bands has local peaks of 1.8 at 0.7 eV, 0.87 at 1.6 eV and 6.7 at 7.4 eV. It first reaches 1 at 0.58 eV. It stays under 1 from the plasmon up to 3.36 eV, which is a clear window of 2.03 eV.", "Between 0.5 and 5 eV, a small sphere of it in water absorbs with its most prominent peak at 1.07 eV, where its cross-section for each volume is 106 μm² per μm³ and ε is −3.5 + 0.89i for the polarisation that absorbs most. The sphere's plasmon needs ε₁ near −3.5 and a small ε₂.", "From 7.83 eV to 7.91 eV, ε₁ is negative for one polarisation and positive for another. But to count as hyperbolic it has to be larger in size than ε₂ in both, and no such range is 0.05 eV wide. Within that stretch it comes nearest at 7.87 eV, where ε is −0.08 + 6.2i along a, 0.35 + 6.8i along b and −0.29 + 6.3i along c."]}, "run_times": {"this_property": ["r²SCAN+rVV10 single point with independent-particle optics (8 atoms, 250 k-points, 127 bands, k·p interpolation between the k-points): 3.3 min on 4 vCPUs (Intel Xeon)."]}}